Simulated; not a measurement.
{"formula": "La2MgN2Cl2", "space_group": "I4/mmm", "property": "refractive index and optical absorption", "method": {"name": "r²SCAN by independent particles, moved to HSE06's gap, without excitons, local fields, phonons or spin–orbit coupling", "program": "dft", "known_error": "In our tests on 54 crystals with direct gaps over 1.2 eV, it missed the refractive index measured below the gap by 3% on average, while Abbe numbers were about a quarter too high, and absorption near the edge was often only half the measured."}, "notes": ["r²SCAN misplaces the f levels of La, so the transitions from or to them are unreliable.", "The onsets share the error of HSE06's gap. In our tests on 150 semiconductors to which it gave 1 to 4 eV, HSE06 missed the measured gap by 0.3 eV on average, and was up to about 1 eV too narrow in ionic ones.", "Coordinates of k are in the reciprocal axes of the conventional cell."], "values": {"refractive_index_at_long_wavelengths": 2.32, "electronic_permittivity": 5.38, "refractive_index_at_589_nm": 2.45, "refractive_index_at_589_nm_by_polarisation": {"across c": 2.42, "along c": 2.49}, "birefringence_at_long_wavelengths": 0.077, "birefringence_at_589_nm": 0.073, "abbe_number": null, "onset_of_direct_absorption_at_1_per_μm_eV": 2.71, "onset_above_band_gap_eV": 1.18, "onset_of_direct_absorption_at_10_per_μm_eV": 3.56, "direct_absorption_at_589_nm_per_μm": 0, "efficiency_of_an_ideal_solar_cell_0.5_μm_thick_by_direct_absorption_percent": 5.1}, "structure": {"cell": {"a": 4.152, "c": 15.153}, "sites": [["La", "4e", 0, 0, 0.3992], ["Mg", "2a", 0, 0, 0], ["N", "4c", 0, 0.5, 0], ["Cl", "4e", 0, 0, 0.1864]], "relaxed_in": "r²SCAN", "starting_structure": "a calculated one from the Alexandria database"}, "ground_state": {"method": "r²SCAN", "program": "dft", "energy_above_hull_meV_per_atom": 45, "magnetic_order": "none"}, "notes_on_the_results": {"notes": ["Every transition is moved up by 0.55 eV, which makes the least direct gap 2.11 eV, as in HSE06. The band gap in HSE06 is 1.52 eV, and without phonons nothing is absorbed between the two.", "The transition across r²SCAN's least direct gap, at the zone-boundary point k = (0, 0, 1), is forbidden or nearly so: its Kane energy 2|p|²/m is under 0.01 eV. The first transition at that point whose mean Kane energy is 1 eV or more lies 1.62 eV higher.", "Direct absorption that is under 1 per μm, but can still matter in a thick piece, begins at the least direct gap of 2.11 eV.", "Some polarisation reaches 1 per μm at 2.64 eV, and at 3.49 eV all of them do, a spread of 0.85 eV. By axis, it is first reached at 2.64 eV across c and 3.49 eV along c. In between, the strongest absorption falls back to 1.5 per μm, at 3.34 eV.", "Up to 9 eV, the mean ε₂, smoothed by 0.1 eV, has peaks of 5.8 at 5.3 eV and 7.6 at 7.7 eV.", "The mean index rises by 0.1228 from 656 to 486 nm, for an Abbe number of 11.8, which doesn't count, since the crystal absorbs at or near those wavelengths.", "Sunlight (AM1.5G) offers 28.2 mA/cm² above the band gap of 1.52 eV, of which a film 500 nm thick on a mirror, with no reflection at its front, absorbs 4.7 by direct transitions. With only the radiative loss of a perfect absorber with that gap, a film's efficiency would be 5.1%. With so indirect a gap a real film also absorbs with a phonon's help, as silicon does, and could be far more efficient.", "The remaining notes are on the crystal's structure and ground state.", "At its size, the gap in r²SCAN is typically 20 to 40% too narrow, by our tests, and can be under half the real one."]}, "run_times": {"this_property": ["HSE06 single point with band energies (7 atoms, 147 k-points, bands at 3 k-points): 17 s on 16 vCPUs (Intel Xeon).", "r²SCAN single point with independent-particle optics (7 atoms, 243 k-points, 79 bands, k·p interpolation between the k-points): 43 s on 4 vCPUs (Intel Xeon).", "r²SCAN single point with independent-particle optics (7 atoms, 243 k-points, 1 k-point for the optics, 36 empty bands): 13 s on 4 vCPUs (Intel Xeon).", "Together these used 8.3 vCPU-minutes."]}}